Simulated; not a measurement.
{"fragment": "CH3C(CH3)N", "formula": "C3H6N", "face": "NiAl(110)", "about": "Part of a network of reactions for the thermal atomic layer deposition of NiAl on itself. The slab was cut from the crystal at rev-vdW-DF2's lattice (a = 2.881 Å), and is 6.2 Å thick, with its lowest 50% of atoms held and Al and Ni outermost. In rev-vdW-DF2 it had the lowest surface energy of 8 endings of 5 low-index faces that aren't polar, each in its smallest cell, at chemical potentials midway between those of the film's equilibria with its two neighbouring solids. In rev-vdW-DF2's tests of this slab with Cl, CO and an adatom, a finer k-mesh than the energies' moved an energy of adsorption by up to 0.02 eV (1.2%), a wider cell (where the site was the same) by 0.01 eV (1.1%), and more held layers by 0.04 eV (2.9%), where the percentages are of those energies' mean size.", "method": "Plane-wave PAW DFT. rev-vdW-DF2 made the structures and vibrations, from starts that learned potentials proposed, and r²SCAN+rVV10, optB88-vdW and RPBE are single points on those structures. optB88-vdW is close kin to rev-vdW-DF2, so their agreement shows little, and RPBE has no dispersion, so it binds large fragments too weakly. A star marks what is adsorbed. Each fragment is alone in its cell on a clean face, where a film that grows is crowded and rough. Energies are electronic, with no zero-point energy unless they say so. The slab is Al32Ni32, with its lowest 32 atoms held, in a cell of 0.94 nm² by 22.5 Å, with a dipole correction. Its k-mesh is 2×2 shifted for structures and 3×3 for energies, which are extrapolated from a Gaussian smearing of 0.2 eV. Each energy had a search for lower electronic states. rev-vdW-DF2's also tested for a magnet, and the other methods have spin only where it found one. Free molecules and solids were relaxed in rev-vdW-DF2 too, in cells and meshes of their own, and each method has one cutoff for them and the slab. Atoms count as bonded within 1.22 times the sum of their covalent radii plus 0.1 Å, and hollows of different stacking aren't told apart. Wavenumbers are with the slab held still, so by the reduced mass the stretch of a bond to one of its atoms is too low, by up to about half where that atom is much the lighter.", "search": "The learned potential PET-MAD relaxed 112 starts, which were made by docking it at random sites. It then tried 64 changes to the lowest. Another learned potential relaxed 144 more starts. DFT relaxed 4 of the proposed structures.", "known_errors": ["Against 9 binding energies of H, O and small molecules on Ru, Rh and Ir, derived from measurements, the mean absolute error was 0.33 eV (29% of the mean size) in rev-vdW-DF2, 0.49 (43%) in r²SCAN+rVV10, 0.33 (29%) in optB88-vdW and 0.29 (25%) in RPBE. In rev-vdW-DF2, all of them were too strong. RPBE's error is mostly that of NH₃ and two alkanes, which it binds too weakly or not at all. In rev-vdW-DF2, 7 differences between them of over 0.2 eV (0.61 on average) were 25% off, and 100% had the right sign. So rev-vdW-DF2 missed our pass mark (0.2 eV and 25%, with differences under 50% off and 85% right in sign). Trends between faces are barely tested. No measured case had a halogen, a precursor or a large ligand, or was on Mo or a compound.", "A random 75 early fragments were searched again, about three times as hard and from another seed. In rev-vdW-DF2 that found a state over 0.1 eV lower (3% of a mean formation energy) in 6 of them, by at most 0.8 eV. The larger ones among them had had about 50 to 65 starts on PET-MAD, where later ones have 112."], "formation_energy_eV": {"reaction": "3 CH4(g) + NH3(g) → CH3C(CH3)N* + 4.5 H2(g)", "rev-vdW-DF2": 2.04, "r²SCAN+rVV10": 2.29, "optB88-vdW": 1.94, "RPBE": 3.47, "range": "1.53 eV, 63% of their mean size (0.35 eV without RPBE)", "signs": "agree"}, "in_rev-vdW-DF2": {"bonded": "C to 1 Ni; N to 2 Al and 1 Ni", "bonds_to_the_slab_Å": {"C5–Ni(s)": [2.31], "N10–Al(s)": [1.95, 1.95], "N10–Ni(s)": [2.0]}, "own_bonds_Å": {"C1–C5": 1.51, "C5–C6": 1.51, "C5–N10": 1.34}, "bader_charge_e": -1.12, "bader_charges_e": {"C1": 0.01, "C5": 0.46, "C6": 0.01, "N10": -1.69}, "work_function_eV": {"clean": 4.89, "with_it": 4.07}, "d_band_centre_of_the_bonded_atoms_when_clean_eV": -1.53, "largest_move_of_a_slab_atom_Å": 0.2, "wavenumbers_cm-1": "71 93 135 196 197 231 277 330 414 493 595 803 901 940 1017 1043 1204 1340 1346 1367 1395 1411 1418 1448 2892 2895 2951 2953 3001 3003", "poses_and_their_eV_above_it_on_the_structures_mesh": [["C to 1 Ni; N to 2 Al and 1 Ni", 0.0], ["N to 1 Al and 1 Ni", 0.12]], "structure_Å": "C1 0.00 0.00 2.89; H2 0.85 -0.60 3.24; H3 -0.49 0.43 3.77; H4 0.38 0.83 2.26; C5 -1.00 -0.85 2.15; C6 -1.47 -2.07 2.89; H7 -2.12 -2.71 2.27; H8 -0.62 -2.68 3.24; H9 -2.04 -1.75 3.78; N10 -1.75 -0.32 1.17; Ni(s) -0.47 -1.22 -0.07; Al(s) -1.47 1.25 0.03; Al(s) -3.13 -1.10 0.03"}, "run_times": ["a search for a fragment's poses with the learned potential PET-MAD (74 atoms): 440 s on 16 vCPUs (AMD EPYC).", "relaxations with a learned potential, and not DFT (74 atoms): 30 s on one shared H100.", "rev-vdW-DF2 relaxation of a slab, 5 runs (64 to 74 atoms): 23 to 295 s each on 16 vCPUs (AMD EPYC).", "rev-vdW-DF2 single point on a slab, with a search for lower electronic states, 3 runs (64 to 74 atoms): 11 to 211 s each on 16 vCPUs (AMD EPYC).", "r²SCAN+rVV10 single point on a slab, with a search for lower electronic states, 2 runs (64 to 74 atoms): 71 to 86 s each on 16 vCPUs (AMD EPYC).", "optB88-vdW single point on a slab, with a search for lower electronic states, 2 runs (64 to 74 atoms): 18 to 41 s each on 16 vCPUs (AMD EPYC).", "RPBE single point on a slab, with a search for lower electronic states, 2 runs (64 to 74 atoms): 17 to 35 s each on 16 vCPUs (AMD EPYC).", "rev-vdW-DF2 force constants of an adsorbate by finite differences in the DFT code, 2 runs (74 atoms): 381 to 433 s each on 16 vCPUs (AMD EPYC)."]}